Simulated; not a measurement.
{"formula": "Y5Mg4Cu", "space_group": "P4/mmm", "property": "plasma frequency and Fermi velocity", "method": {"name": "r²SCAN", "program": "The DFT code and BoltzTraP2 26.3.1", "known_error": "In our tests on 28 metals, its plasma frequencies missed the measured ones by 13% in the median and were mostly too high, most of all in the magnets Fe and FeSn, at 1.7 and 2.6 times the measured."}, "notes": ["BoltzTraP2 interpolated the bands from 1368 irreducible k-points. The sums over the Fermi surface are at 300 K, without spin–orbit coupling. The plasma frequency is Drude's, unscreened. All electrons are taken to have one mean free path λ, which isn't calculated. Correlations that make electrons heavier are left out.", "These are the figures of the magnetic order that is given, and can change much with that order."], "caution": "The crystal's structure or ground state is in some doubt; see the notes after the results.", "values": {"plasma_frequency_eV": 3.2, "rms_fermi_velocity_1e5_m_per_s": 3.71, "resistivity_times_mean_free_path_1e-16_ohm_m2": 19.0, "lowest_plasma_frequency_eV": 3.19, "highest_plasma_frequency_eV": 3.2, "resistivity_times_mean_free_path_along_best_axis_1e-16_ohm_m2": 18.6, "resistivity_times_mean_free_path_along_worst_axis_1e-16_ohm_m2": 19.2, "spin_polarisation_of_current_percent": -7}, "structure": {"cell": {"a": 3.667, "c": 19.487}, "sites": [["Y", "1a", 0, 0, 0], ["Y", "2g", 0, 0, 0.2072], ["Y", "2g", 0, 0, 0.4162], ["Mg", "2h", 0.5, 0.5, 0.1038], ["Mg", "2h", 0.5, 0.5, 0.3095], ["Cu", "1d", 0.5, 0.5, 0.5]], "relaxed_in": "r²SCAN", "starting_structure": "a calculated one from the Alexandria database"}, "ground_state": {"method": "r²SCAN", "program": "dft", "energy_above_hull_meV_per_atom": 21, "magnetic_order": "ferromagnetic", "kind_of_order_is_decided_in_this_method": false}, "notes_on_the_results": {"notes": ["The plasma frequency is 3.20 eV in the ab plane and 3.19 along c, with a root mean square of 3.20.", "The resistivity times λ is 19.2 × 10⁻¹⁶ Ω m² in the ab plane and 18.6 along c, with a harmonic mean of 19.0.", "The mean plasma frequency is 2.18 eV for the majority spin and 2.34 eV for the minority spin, which add in squares. In these sums the two spins have 0.42 and 0.32 states per eV and atom, with root-mean-square velocities of 3.35 and 4.13 × 10⁵ m/s. With one relaxation time, the current's spin polarisation is 7%, in favour of the minority spin.", "The remaining notes are on the crystal's structure and ground state.", "The magnetic order is undecided, since a rougher run with opposed spins, which are slight within the atomic spheres, ended near or below parallel spins and wasn't followed up. DFT often gives a metal weak moments that the real one lacks, so this one's may not be real."]}, "run_times": {"this_property": ["r²SCAN single point with band energies, 10 runs (10 atoms, 392 k-points, spin-polarised): from 18 s (bands at 45 k-points) to 47 s (bands at 546 k-points) on 16 vCPUs, summing to 6.1 min.", "BoltzTraP2, band interpolation and Boltzmann transport, 5 runs (10 atoms): from 6 s (19 bands, 45 irreducible k-points) to 27 s (20 bands, 1,368 irreducible k-points) on 4 vCPUs (AMD EPYC), summing to 57 s.", "Together these used 1.7 vCPU-hours."]}}